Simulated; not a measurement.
{"material": "amorphous In₃₉Sn₃₅Ga₂₆ oxide", "family": "amorphous oxide semiconductors", "design": {"base": "Ga", "second": "Sn", "second_percent": 35, "third": "In", "third_percent": 39, "fourth": null, "fourth_percent": 0}, "nominal_atomic_percent": {"Ga": 9.72, "In": 14.58, "O": 62.62, "Sn": 13.08}, "method": "One cell of this glass, which learned potentials quenched from the melt and DFT then relaxed. One cell's values scatter about the glass's. Springs kept the hot anions from pairing. So fast a quench leaves more disorder than a real glass has, and the composition may really crystallise or unmix. VASP then calculated the cells in r²SCAN+rVV10 at one k-point, without spin. A cell counts as relaxed if no force is over 0.15 eV/Å. A learned potential proposes how the ions follow a strain or a field, and directions in which it slides are pinned. That can leave one cell's modulus a fifth too high. The moduli are Voigt's averages, an upper bound. Neighbours are counted within 1.32 times the cation's usual distance to its three nearest anions, and their means are over the cations. The mean bond length averages each kind of bond's median. The formation energy is from the elements' crystals and molecules, whose runs had their own cutoff and k-meshes, with no correction. The electrons' responses are plain r²SCAN's. ε∞ is from our DFT code, by perturbation theory on a 3×3×3 mesh, with the cells as VASP had relaxed them. The ions' part of κ is VASP's, with Born charges from a finite field at one k-point. The spectrum is VASP's, of independent electrons on a 3×3×3 mesh, with the empty bands raised by HSE06's shift. Tauc's line is fitted where α is 30,000 to 200,000 per cm, and no gap is given where it ends well below the cells' lowest transitions. The index is at 633 nm, from our DFT code's ε∞, with that spectrum's dispersion.", "check_against_measurements": {"summary": "Against measurements on dense films and bulk glasses of oxides and oxynitrides, this method's mean error, and its root-mean-square error in a change, were: density 1% low and 5% (45 cases); Young's modulus 18% low and 21% (29 cases); index 1% high and 3% (34 cases); dielectric constant κ 3% low and 37% (76 cases); Tauc gap 13% low and 23% (31 cases, and 1 with no value). Over amorphous materials of all sorts, they were 1% high and 2% for 50 bond lengths, and 1% high and 13% for 53 coordination numbers. No formation energy or thermal conductivity was compared. Those cases had ε∞ from VASP's finite field at one k-point, so the index and κ with our DFT code's ε∞ haven't been compared with measurements.", "properties": {"density": {"bar": "met", "least_change_taken_as_resolved": "12%"}, "Young's modulus": {"bar": "missed, with an error in a change of 21% (23% among films), against a bar of 11% and 64% for predicting no change", "least_change_taken_as_resolved": "26%"}, "refractive index": {"bar": "missed, with an error in a change of 4.1% among films, against a bar of 3.5% and 19% for predicting no change", "least_change_taken_as_resolved": "7%"}, "dielectric constant κ": {"bar": "missed, with an error in a change of 37% (45% among films), against a bar of 15% and 90% for predicting no change", "least_change_taken_as_resolved": "57%"}, "mean bond length": {"bar": "missed, with an error in a change of 2.7% among films, against a bar of 2% and 22% for predicting no change", "least_change_taken_as_resolved": "4%"}, "mean coordination number": {"bar": "missed, with an error in a change of 13% (15% among films), against a bar of 10% and 69% for predicting no change", "least_change_taken_as_resolved": "17%"}}}, "atoms_in_the_cell": {"Ga": 10, "In": 14, "O": 62, "Sn": 13}, "density_g_per_cm3": 6.546, "youngs_modulus_gpa": 103.283, "mean_coordination": 5.676, "mean_bond_length_angstrom": 2.079, "formation_energy_ev_per_atom": -1.828, "static_dielectric_constant": 15.265, "refractive_index": 2.122, "bulk_modulus_gpa": 92.556, "shear_modulus_gpa": 39.3, "electronic_dielectric_constant": 4.282, "hse06_gap_between_levels_at_gamma_ev": 2.361, "failures": [], "structure_from_the_learned_potential": {"cubic_cell_side_angstrom": 10.737, "positions_angstrom": {"Ga": [[9.684, 7.535, 3.667], [7.889, 2.677, 1.975], [4.53, 7.924, 3.795], [10.734, 3.689, 4.812], [1.207, 1.538, 7.224], [2.264, 4.7, 7.515], [6.872, 8.461, 1.553], [6.404, 2.695, 4.964], [2.583, 5.134, 0.119], [2.683, 10.669, 2.708]], "In": [[9.846, 9.604, 7.355], [4.232, 10.538, 6.119], [9.833, 0.54, 4.315], [2.216, 0.049, 9.782], [3.504, 7.96, 8.362], [0.264, 7.29, 9.659], [1.683, 8.935, 5.156], [4.378, 2.555, 7.89], [7.787, 4.018, 8.031], [1.649, 5.984, 3.251], [7.666, 5.546, 4.025], [2.777, 2.51, 4.473], [3.373, 8.158, 0.771], [7.067, 8.632, 5.8]], "O": [[5.843, 7.087, 5.032], [1.426, 3.926, 3.548], [6.033, 1.553, 8.783], [7.848, 4.519, 2.099], [9.686, 5.613, 10.242], [6.037, 4.432, 4.586], [7.898, 7.196, 2.671], [5.622, 7.343, 8.408], [10.344, 7.712, 0.865], [9.924, 2.553, 3.444], [5.439, 1.54, 6.115], [2.86, 0.404, 4.572], [3.5, 3.679, 6.11], [6.03, 9.819, 7.325], [0.768, 2.122, 5.545], [7.732, 2.598, 6.435], [0.798, 1.288, 0.02], [5.458, 9.685, 4.5], [3.666, 4.143, 8.985], [2.51, 1.908, 2.303], [3.786, 1.644, 10.412], [4.834, 2.2, 3.541], [7.484, 7.38, 0.114], [5.109, 7.976, 2.002], [1.307, 3.134, 8.188], [4.439, 0.083, 1.804], [3.56, 6.285, 4.194], [9.282, 2.76, 9.055], [8.675, 7.273, 5.239], [9.271, 2.02, 0.98], [2.852, 8.799, 3.417], [0.128, 7.721, 7.55], [5.809, 4.657, 7.286], [6.236, 1.845, 1.164], [2.007, 9.765, 1.125], [8.25, 8.193, 7.661], [1.458, 5.558, 9.198], [8.465, 0.094, 8.503], [3.976, 4.404, 1.109], [9.255, 4.753, 5.171], [3.212, 8.828, 6.515], [10.165, 5.953, 2.797], [1.001, 4.957, 6.112], [1.87, 8.597, 9.535], [4.109, 9.675, 9.824], [7.407, 1.771, 3.643], [6.851, 4.606, 9.791], [8.275, 10.491, 5.728], [3.832, 6.566, 10.113], [9.623, 9.942, 10.632], [2.991, 0.95, 7.604], [0.976, 3.935, 0.509], [0.264, 10.249, 5.769], [7.405, 9.946, 2.458], [0.396, 0.33, 8.385], [2.128, 6.536, 1.328], [3.456, 6.148, 7.213], [6.73, 9.779, 10.612], [0.551, 0.455, 2.673], [0.576, 7.224, 4.724], [9.557, 5.069, 7.846], [9.949, 9.261, 3.286]], "Sn": [[5.228, 5.454, 9.145], [4.262, 2.55, 1.499], [10.712, 9.597, 1.47], [4.657, 5.469, 5.724], [5.975, 0.373, 3.073], [10.723, 4.112, 9.397], [5.385, 0.45, 10.407], [0.519, 2.382, 1.791], [8.876, 6.127, 1.176], [10.188, 6.225, 6.347], [9.69, 1.014, 9.901], [7.051, 8.496, 9.153], [7.153, 0.804, 7.186]]}}, "structure_relaxed_by_dft": {"cubic_cell_side_angstrom": 10.708, "positions_angstrom": {"Ga": [[9.702, 7.486, 3.636], [8.213, 2.803, 2.285], [4.537, 7.891, 3.76], [10.656, 3.745, 4.779], [1.109, 1.413, 7.134], [2.249, 4.659, 7.436], [6.879, 8.447, 1.521], [6.341, 2.67, 4.982], [2.633, 5.13, 0.047], [2.72, 10.621, 2.69]], "In": [[9.806, 9.557, 7.362], [4.224, 10.495, 6.056], [9.88, 0.582, 4.41], [2.15, 0.027, 9.74], [3.477, 7.946, 8.308], [0.278, 7.223, 9.648], [1.654, 8.879, 5.124], [4.209, 2.429, 8.033], [7.787, 4.034, 7.972], [1.678, 5.95, 3.175], [7.528, 5.64, 4.063], [2.781, 2.502, 4.448], [3.382, 8.156, 0.77], [7.063, 8.643, 5.751]], "O": [[5.87, 7.051, 4.974], [1.424, 3.87, 3.496], [5.965, 1.503, 8.799], [7.779, 4.586, 2.161], [9.737, 5.527, 10.271], [5.963, 4.392, 4.548], [7.939, 7.229, 2.665], [5.609, 7.376, 8.368], [10.258, 7.748, 0.841], [9.825, 2.668, 3.373], [5.376, 1.544, 6.16], [2.81, 0.408, 4.551], [3.478, 3.638, 6.121], [6.02, 9.781, 7.275], [0.587, 2.099, 5.486], [7.696, 2.579, 6.431], [0.76, 1.257, 0.023], [5.474, 9.676, 4.447], [3.707, 4.162, 8.983], [2.553, 1.868, 2.243], [3.721, 1.655, 10.348], [4.819, 2.161, 3.527], [7.488, 7.323, 0.077], [5.133, 7.884, 1.979], [1.341, 3.047, 8.111], [4.431, 10.629, 1.782], [3.56, 6.238, 4.154], [9.282, 2.715, 8.918], [8.678, 7.319, 5.221], [9.294, 2.25, 0.911], [2.852, 8.749, 3.392], [0.152, 7.699, 7.525], [5.878, 4.801, 7.221], [6.147, 1.737, 1.158], [1.952, 9.746, 1.14], [8.247, 8.122, 7.63], [1.469, 5.516, 9.098], [8.346, 0.017, 8.573], [3.973, 4.454, 1.175], [9.148, 4.788, 5.156], [3.247, 8.754, 6.42], [10.204, 5.906, 2.744], [0.953, 4.9, 6.056], [1.833, 8.572, 9.489], [4.05, 9.643, 9.788], [7.405, 1.761, 3.685], [6.856, 4.571, 9.753], [8.326, 10.486, 5.771], [3.85, 6.568, 10.064], [9.372, 10.039, 0.117], [2.897, 0.834, 7.567], [1.099, 3.889, 0.43], [0.383, 10.285, 5.889], [7.465, 9.908, 2.477], [0.288, 0.309, 8.423], [2.099, 6.542, 1.248], [3.415, 6.133, 7.155], [6.616, 9.674, 10.625], [0.464, 0.563, 2.689], [0.612, 7.14, 4.721], [9.557, 5.086, 7.848], [10.135, 9.219, 3.407]], "Sn": [[5.272, 5.482, 9.09], [4.287, 2.596, 1.471], [10.649, 9.612, 1.514], [4.635, 5.445, 5.702], [6.007, 0.392, 2.976], [0.024, 4.047, 9.337], [5.314, 0.417, 10.427], [0.585, 2.418, 1.751], [8.846, 6.107, 1.17], [10.149, 6.228, 6.328], [9.59, 1.035, 9.918], [7.06, 8.499, 9.115], [7.109, 0.812, 7.215]]}}, "run_times": ["r²SCAN response to a field in our DFT code, 4 runs (99 atoms): 28 to 31 s each on one H100."]}